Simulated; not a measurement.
{"formula": "ZnMnIn2F6", "space_group": "Fm-3m", "property": "band gap", "method": {"name": "HSE06, without phonons or spin–orbit coupling", "program": "dft", "known_error": "We have no test on such magnets, and in our tests on 44 magnetic insulators of 3d metals HSE06 missed the measured gap by 0.7 eV on average."}, "notes": ["Whether the gap is direct is judged in the zone of the magnetic cell, which is twice as large as the crystal's primitive cell and folds its bands.", "Excitations within a partly filled d shell can absorb light far below this gap.", "HSE06 with spin–orbit coupling isn't set up here for magnets.", "Spin–orbit coupling, which is left out, may change this gap.", "The remaining notes are on the crystal's structure and ground state.", "r²SCAN+U can choose the wrong magnetic order, or give one to a crystal that really has none."], "structure": {"cell": {"a": 8.356}, "sites": [["Zn", "4a", 0, 0, 0], ["Mn", "4b", 0.5, 0.5, 0.5], ["In", "8c", 0.25, 0.25, 0.25], ["F", "24e", 0.2451, 0, 0]], "relaxed_in": "r²SCAN+U (U = 1.7 eV on Mn)", "starting_structure": "a calculated one from the Alexandria database"}, "values": {"band_gap_eV": 3.71, "gap_type": "direct", "least_direct_gap_eV": 3.71, "band_gap_with_spin_orbit_eV": null, "sizes_of_the_largest_moments_within_atomic_spheres_μB": {"Mn": 4.29}}, "ground_state": {"method": "r²SCAN+U", "program": "dft", "energy_above_hull_meV_per_atom": 62, "band_gap_eV": 3.09, "magnetic_order": "antiferromagnetic"}, "run_times": {"this_property": ["HSE06 single point with band energies (20 atoms, 32 k-points, bands at 1 k-point, spin-polarised): 56 s on 16 vCPUs (AMD EPYC)."]}}